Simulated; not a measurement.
{"formula": "Ag2ZnSnS4", "space_group": "I-4", "property": "point defect", "of": {"defect": "Ag vacancy", "site": ["Ag", "2c", 0, 0.5, 0.25]}, "method": {"name": "HSE06 supercell at one k-point, with the atoms held where r²SCAN left them after a search in PBEsol, and corrected for its size", "program": "VASP 6.6.1, with our DFT code for the band gap and the permittivities, and pydefect 0.10.1 for the correction"}, "notes": ["Charges from +1 to −1 were calculated, in a supercell of 48 atoms whose images lie 10.7 Å apart. There, at one mean-value k-point, away from Γ, VASP relaxed nine defect structures with PBEsol, and then, with r²SCAN, the best at each charge that the defect held. A relaxation stops, often at its first step in the second functional, once it is predicted to gain under 4 meV more in the first or 8 meV in the second, and that gain is counted. One that runs out of steps may have up to 50 meV left. The size correction (after Kumagai and Oba) uses a static permittivity of 9.5 to 9.9 by axis. Of two sites it is on the one that is lowest at a charge of −1, by 0.01 eV in PBEsol. Its other charges were started only there, and on another site its levels may differ.", "VASP then ran HSE06 on three of the defect's structures and on the perfect cell, with the atoms held. Those are the states that were stable in r²SCAN or might become so, and the hybrid hasn't tested any other charge. The valence-band top is the perfect cell's highest level, moved by r²SCAN's step from its k-point to the true top, and the gap of 1.6 eV is HSE06's by our DFT code. These values leave out spin–orbit coupling, which hardly changes the ground state's gap.", "Only the nearest neighbours are listed, so longer bonds may be left out.", "The remaining notes are on the crystal's structure and ground state.", "r²SCAN puts Cu's and Ag's filled d levels too high, so such a compound's gap is typically 0.6 to 1.1 eV too narrow, and can close."], "caution": "Some of these results are doubtful; see the notes after them.", "values": {"host_band_gap_eV": 1.63, "stable_charges": [1, 0, -1], "transition_levels": [{"charges": "+1/0", "above_valence_band_eV": 0.07, "below_conduction_band_eV": 1.56}, {"charges": "0/-1", "above_valence_band_eV": 0.08, "below_conduction_band_eV": 1.55, "kind": "shallow acceptor"}]}, "structure": {"cell": {"a": 5.818, "c": 10.861}, "sites": [["Ag", "2a", 0, 0, 0], ["Ag", "2c", 0, 0.5, 0.25], ["Zn", "2b", 0, 0, 0.5], ["Sn", "2d", 0, 0.5, 0.75], ["S", "8g", 0.2238, 0.2448, 0.6213]], "relaxed_in": "r²SCAN", "starting_structure": "a calculated one from the Alexandria database"}, "ground_state": {"method": "r²SCAN", "program": "our DFT code", "energy_above_hull_meV_per_atom": 0, "magnetic_order": "none"}, "notes_on_the_results": {"notes": ["As the Fermi level rises through the gap, the defect's charge goes from +1 to 0, then −1. (+1/0) lies 0.07 eV above the valence-band top and 1.56 eV below the conduction-band bottom. (0/−1) is shallow: no deeper state of its hole was found, and a hydrogen-like model with a calculated band mass of 0.55 free-electron masses binds it by roughly 0.081 eV.", "Counting from the valence-band top, the study from r²SCAN's energies, in the same gap, has (0/−1) shallow, about 0.081 eV from the valence-band top by a hydrogen-like model.", "At a charge of −1, its 4 nearest S (at first 2.56 Å away) move about 0.15 Å inwards. At a charge of +1, one S atom nearby moves 1.3 Å, and then has 1 S at 2.08 Å, while one other S atom moves 0.8 Å.", "In HSE06 some of the charge is in a band at a charge of 0, so that state is left out.", "These further numbers aren't settled. A state at a charge of 0 isn't counted, since some of the charge is in a band. If it is counted, then by HSE06's own states, at +1, 0 and −1, the metastable (0/−1) lies 0.03 eV above the valence-band top. The energy of so spread a hole depends on the cell. At its one k-point, the perfect crystal's highest filled level lies 0.22 eV below the valence-band top, and the hole gains up to 0.12 eV by exchange with itself.", "A shallow level's depth isn't the hybrid's own, since the model takes its mass and permittivity from the study in r²SCAN. The level (+1/0) lies so near the valence-band top that the charge +1 may not be stable."], "on_the_method": {"known_error": "This sort of defect wasn't checked systematically, but donors' levels deeper than 0.1 eV were 0.3 eV from measured ones on average, and anion vacancies' 0.5 eV."}}, "run_times": {"this_property": ["Our DFT code, r²SCAN single point (8 atoms, 4×4×4 k-mesh): 9 s on 4 vCPUs (AMD EPYC).", "Our DFT code, HSE06 single point with band energies (8 atoms, 75 k-points, bands at 1 k-point): 49 s on 16 vCPUs (AMD EPYC).", "Our DFT code, r²SCAN single point with band energies (8 atoms, 5×5×5 k-mesh, bands at 4 k-points): 9 s on 4 vCPUs (AMD EPYC).", "Our DFT code, r²SCAN DFPT Γ-point phonons, permittivity and Born charges with their ground state (8 atoms, 128 k-points, 432-point k-mesh for the density and further k-points of its own for the field's response): 92 s on 16 vCPUs (AMD EPYC).", "pydefect, finite-size charge corrections, 12 runs: 2 to 3 s each on 4 vCPUs, summing to 27 s.", "Its runs, timed or not, include those on the perfect crystal, and the semilocal search for the defect's structures."]}}